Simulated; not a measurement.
{"formula": "Sr4BiO(PO4)3", "space_group": "P2_1/m", "property": "effective masses", "method": {"name": "r²SCAN without spin–orbit coupling or phonons, as the bare bands' conductivity masses, averaged over each edge's carriers at 300 K", "program": "The DFT code and BoltzTraP2 26.3.1", "known_error": "Without spin–orbit coupling, masses in compounds of Tl, Pb, Bi, Po or At can be far off, and in our tests on two lead chalcogenides were about four times the measured ones or more."}, "notes": ["A carrier's mass is the harmonic mean over directions.", "The distance to the next band is the least at one k-point, among the states within 0.1 eV of the edge.", "Spin–orbit coupling on its heavy atoms can change the masses markedly.", "Coordinates of k are in the reciprocal axes of the conventional cell.", "The remaining notes are on the crystal's structure and ground state.", "With spin–orbit coupling a gap in r²SCAN is usually too narrow, so it needn't be nearer the real one than the gap without."], "caution": "The crystal's structure or ground state is in some doubt; see the notes after the results.", "values": {"electron_mass_mₑ": 2.8, "electron_masses_by_direction_mₑ": {"at 7° from [10−1]": 1.8, "along b": 2.4, "at 5° from [101]": 13}, "electron_density_of_states_mass_mₑ": 3.0, "effective_density_of_conduction_states_at_300_K_per_cm3": 1.3e+20, "conduction_bottom_at": "zone-boundary point k = (0.5, 0, −0.5)", "distance_to_the_next_conduction_band_eV": 0.11, "hole_mass_mₑ": 2.0, "hole_masses_by_direction_mₑ": {"along b": 0.98, "at 14° from the normal to the ab plane": 3.0, "at 14° from a": 7.9}, "hole_density_of_states_mass_mₑ": 3.7, "effective_density_of_valence_states_at_300_K_per_cm3": 1.8e+20, "valence_top_at": "near k = (0.03, 0.42, −0.48)", "distance_to_the_next_valence_band_eV": 0.0}, "structure": {"cell": {"a": 9.63, "b": 7.27, "c": 9.804, "beta": 119.72}, "sites": [["Sr", "2e", 0.0106, 0.25, 0.2354], ["Sr", "2e", 0.2283, 0.25, 0.9818], ["Sr", "4f", 0.3374, 0.0016, 0.6739], ["Bi", "2e", 0.7638, 0.25, 0.7605], ["P", "2e", 0.3882, 0.25, 0.362], ["P", "2e", 0.63, 0.25, 0.0365], ["P", "2e", 0.965, 0.25, 0.5946], ["O", "2e", 0.1476, 0.25, 0.6726], ["O", "2e", 0.3312, 0.25, 0.4833], ["O", "2e", 0.5228, 0.25, 0.8561], ["O", "2e", 0.5274, 0.25, 0.1177], ["O", "2e", 0.5718, 0.25, 0.4419], ["O", "2e", 0.8846, 0.25, 0.4149], ["O", "2e", 0.9692, 0.25, 0.9688], ["O", "4f", 0.0949, 0.5806, 0.3518], ["O", "4f", 0.2631, 0.577, 0.9072], ["O", "4f", 0.3218, 0.0801, 0.2523]], "relaxed_in": "r²SCAN", "starting_structure": "a calculated one from the Materials Project"}, "ground_state": {"method": "r²SCAN", "program": "dft", "energy_above_hull_meV_per_atom": 7, "magnetic_order": "none"}, "notes_on_the_results": {"notes": ["The remaining notes are on the crystal's structure and ground state.", "The ground state's band edges weren't searched for again with spin–orbit coupling, so its gap with that may be too wide.", "Without spin–orbit coupling, a wide gap in r²SCAN of an oxide of Bi is typically within about 10% of the measured edge of absorption."]}, "run_times": {"this_property": ["r²SCAN single point with band energies, 6 runs (42 atoms, 16 k-points): from 23 s (bands at 32 k-points) to 2.4 min (bands at 320 k-points) on 16 vCPUs (AMD EPYC), summing to 7.8 min.", "r²SCAN single point with band energies (42 atoms, 16 k-points, bands at 1 k-point): 25 s on 4 vCPUs (AMD EPYC).", "BoltzTraP2, band interpolation and Boltzmann transport (42 atoms, 8 bands, 680 irreducible k-points): 14 s on 4 vCPUs (Intel Xeon).", "Together these used 2.1 vCPU-hours."]}}